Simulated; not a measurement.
{"fragment": "SiHF3", "formula": "SiHF3", "face": "ZrSi₂(021)", "about": "Part of a network of reactions for the thermal atomic layer deposition of ZrSi2 on itself. The slab was cut from the crystal at rev-vdW-DF2's lattice (a = 3.698, b = 14.789, c = 3.674 Å), and is 8.9 Å thick, with its lowest 56% of atoms held and Si outermost. In rev-vdW-DF2 it had the lowest surface energy, by only 2.8%, of 36 endings of 9 low-index faces that aren't polar, each in its smallest cell, at chemical potentials midway between those of the film's equilibria with its two neighbouring solids. In rev-vdW-DF2's tests of this slab with Cl, CO and an adatom, a finer k-mesh than the energies' moved an energy of adsorption by up to 0.02 eV (1.3%), a wider cell (where the site was the same) by 0.03 eV (2.3%), and more held layers by 0.10 eV (7.1%), where the percentages are of those energies' mean size. By rev-vdW-DF2's static energies this ending would take up more Si even at the film's Si-poor limit, so a lone fragment here binds to a face that would probably be partly covered.", "method": "Plane-wave PAW DFT. rev-vdW-DF2 made the structures and vibrations, from starts that learned potentials proposed, and r²SCAN+rVV10, optB88-vdW and RPBE are single points on those structures. optB88-vdW is close kin to rev-vdW-DF2, so their agreement shows little, and RPBE has no dispersion, so it binds large fragments too weakly. A star marks what is adsorbed. Each fragment is alone in its cell on a clean face, where a film that grows is crowded and rough. Energies are electronic, with no zero-point energy unless they say so. The slab is Zr18Si36, with its lowest 30 atoms held, in a cell of 0.92 nm² by 27.5 Å, with a dipole correction. Its k-mesh is 2×2 shifted for structures and 3×3 for energies, which are extrapolated from a Gaussian smearing of 0.2 eV. Each energy had a search for lower electronic states. rev-vdW-DF2's also tested for a magnet, and the other methods have spin only where it found one. Free molecules and solids were relaxed in rev-vdW-DF2 too, in cells and meshes of their own, and each method has one cutoff for them and the slab. Atoms count as bonded within 1.22 times the sum of their covalent radii plus 0.1 Å, and hollows of different stacking aren't told apart. Wavenumbers are with the slab held still, so by the reduced mass the stretch of a bond to one of its atoms is too low, by up to about half where that atom is much the lighter.", "search": "The learned potential PET-MAD relaxed 112 starts, which were made by bringing the free molecule down onto the face, so a form that lies behind a barrier isn't among them. It then tried 64 changes to the lowest. Another learned potential relaxed 144 more starts. DFT relaxed 5 of the proposed structures.", "known_errors": ["Against 9 binding energies of H, O and small molecules on Ru, Rh and Ir, derived from measurements, the mean absolute error was 0.33 eV (29% of the mean size) in rev-vdW-DF2, 0.49 (43%) in r²SCAN+rVV10, 0.33 (29%) in optB88-vdW and 0.29 (25%) in RPBE. In rev-vdW-DF2, all of them were too strong. RPBE's error is mostly that of NH₃ and two alkanes, which it binds too weakly or not at all. In rev-vdW-DF2, 7 differences between them of over 0.2 eV (0.61 on average) were 25% off, and 100% had the right sign. So rev-vdW-DF2 missed our pass mark (0.2 eV and 25%, with differences under 50% off and 85% right in sign). Trends between faces are barely tested. No measured case had a halogen, a precursor or a large ligand, or was on Mo or a compound.", "A random 75 early fragments were searched again, about three times as hard and from another seed. In rev-vdW-DF2 that found a state over 0.1 eV lower (3% of a mean formation energy) in 6 of them, by at most 0.8 eV. The larger ones among them had had about 50 to 65 starts on PET-MAD, where later ones have 112."], "adsorption_energy_eV": {"reaction": "SiHF3(g) → SiHF3*", "rev-vdW-DF2": -0.21, "r²SCAN+rVV10": -0.25, "optB88-vdW": -0.28, "RPBE": 0.07, "range": "0.35 eV, 173% of their mean size (0.07 eV without RPBE)", "signs": "differ, but only by RPBE's"}, "formation_energy_eV": {"reaction": "3 HF(g) + SiH4(g) → SiHF3* + 3 H2(g)", "rev-vdW-DF2": -4.12, "r²SCAN+rVV10": -4.4, "optB88-vdW": -4.35, "RPBE": -3.45, "range": "0.95 eV, 23% of their mean size (0.28 eV without RPBE)", "signs": "agree"}, "desorption": {"about": "Whole, by detailed balance with an ideal gas, assuming that every collision sticks with no barrier, on 15 sites a nm². It may react sooner. The adsorbate's atoms vibrate harmonically on a rigid slab, with imaginary modes and those under 50 cm⁻¹ raised to that, which understates the entropy of what is loosely bound.", "°C": [200, 300, 400], "rev-vdW-DF2_zero_point_change_on_adsorbing_eV": 0.02, "free_energy_of_adsorption_at_10_Pa_eV": {"rev-vdW-DF2": [0.89, 1.1, 1.31], "r²SCAN+rVV10": [0.85, 1.06, 1.27], "optB88-vdW": [0.82, 1.03, 1.24]}, "log10_rate_constant_per_s": {"rev-vdW-DF2": [13.4, 13.6, 13.7], "r²SCAN+rVV10": [13.0, 13.2, 13.4], "optB88-vdW": [12.6, 13.0, 13.1], "range": [0.8, 0.6, 0.6]}, "unbound_at_this_structure_or_too_weakly_bound_for_a_rate_in": ["RPBE"]}, "in_rev-vdW-DF2": {"bonded": "no bond to the slab", "bonds_to_the_slab_Å": "none, and the nearest contact is 3.59 Å", "own_bonds_Å": {"F1–Si2": 1.59, "Si2–H3": 1.47, "Si2–F4": 1.59, "Si2–F5": 1.59}, "bader_charge_e": -0.06, "bader_charges_e": {"F1": -0.87, "Si2": 3.15, "H3": -0.64, "F4": -0.86, "F5": -0.84}, "work_function_eV": {"clean": 4.95, "with_it": 5.03}, "largest_move_of_a_slab_atom_Å": 0.01, "wavenumbers_cm-1": "13 20 31 32 42 48 287 290 394 792 796 806 932 947 2299", "poses_and_their_eV_above_it_on_the_structures_mesh": [["no bond to the slab", 0.0], ["H to 1 Zr", 0.06]], "structure_Å": "F1 0.00 0.00 2.43; Si2 -1.25 -0.47 3.29; H3 -2.42 0.39 3.05; F4 -1.56 -1.98 2.92; F5 -0.82 -0.43 4.81"}, "run_times": ["a search for a fragment's poses with the learned potential PET-MAD (59 atoms): 413 s on 16 vCPUs (Intel Xeon).", "relaxations with a learned potential, and not DFT (59 atoms): 17 s on one shared H100.", "rev-vdW-DF2 relaxation of a slab, 6 runs (54 to 59 atoms): 18 to 233 s each on 16 vCPUs (AMD EPYC, Intel Xeon).", "rev-vdW-DF2 single point on a slab, with a search for lower electronic states, 3 runs (54 to 59 atoms): 10 to 330 s each on 16 vCPUs (AMD EPYC, Intel Xeon).", "r²SCAN+rVV10 single point on a slab, with a search for lower electronic states, 2 runs (54 to 59 atoms): 70 to 227 s each on 16 vCPUs (AMD EPYC, Intel Xeon).", "optB88-vdW single point on a slab, with a search for lower electronic states, 2 runs (54 to 59 atoms): 33 to 75 s each on 16 vCPUs (Intel Xeon).", "RPBE single point on a slab, with a search for lower electronic states, 2 runs (54 to 59 atoms): 15 to 42 s each on 16 vCPUs (AMD EPYC, Intel Xeon).", "rev-vdW-DF2 force constants of an adsorbate by finite differences in the DFT code (59 atoms): 370 s on 16 vCPUs (AMD EPYC)."]}